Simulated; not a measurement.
{"formula": "Y3Ir2Sn3", "space_group": "Cmcm", "property": "Mössbauer parameters", "of": {"nucleus": "193Ir"}, "method": {"name": "r²SCAN", "program": "dft", "known_error": "These runs use's own PAW data, which differ from the ground state's."}, "notes": ["Spin–orbit coupling is left out, which can move the gradients at and beside Ir and Sn. In our tests it moved some heavy elements' by next to nothing, and Bi's in Bi₂Se₃ by over half."], "values": {"sites": {"Ir": {"isomer_shift_mm_per_s": 0.25, "quadrupole_splitting_mm_per_s": 3.27, "Vzz_1e21_V_per_m2": 21.1, "asymmetry": 0.21, "Vzz_axis": "towards a neighbouring Sn"}}}, "structure": {"cell": {"a": 4.539, "b": 10.795, "c": 15.069}, "sites": [["Y", "4c", 0, 0.1528, 0.25], ["Y", "8f", 0, 0.4256, 0.1109], ["Ir", "8f", 0, 0.2978, 0.6091], ["Sn", "4c", 0, 0.8566, 0.25], ["Sn", "8f", 0, 0.1348, 0.0339]], "relaxed_in": "r²SCAN", "starting_structure": "a guess, made by putting other elements into a known structure and scaling its cell"}, "ground_state": {"method": "r²SCAN", "program": "dft", "energy_above_hull_meV_per_atom": 12, "magnetic_order": "none"}, "notes_on_the_results": {"notes": ["The parameters are for atoms at rest. Velocities are for the γ ray of 73 keV. The splitting has the sign of eQVzz, for the ground level's tabulated quadrupole moment Q of +751 mb (Stone, IAEA, INDC(NDS)-0833, 2021).", "By Löwdin's projections in the DFT code, Ir's d orbitals hold 8.19 electrons, and dxy + dx²−y² − (dxz + dyz)/2 − dz² is −0.02, with z along the axis of Vzz. These counts move charge from anions to cations, so they compare only between sites with like neighbours, and to about 0.03 electron. A positive imbalance makes Vzz more positive, but uneven p orbitals, which aren't counted, often outweigh it.", "The isomer shift is against Ir metal, from the density at the nucleus by a straight line that is fitted to the measured shifts of 7 sites. So few sites make the known error itself unsure, and five of them are complex ions, which we calculated in salts of our own choice."]}, "run_times": {"this_property": ["r²SCAN single point with electric field gradients (16 atoms, 480 k-points): 4.0 min on 4 vCPUs (Intel Xeon).", "r²SCAN single point with electric field gradients on a coarser k-mesh as a check (16 atoms, 288 k-points): 3.0 min on 4 vCPUs (Intel Xeon).", "r²SCAN single point (16 atoms, 288 k-points): 33 s on 16 vCPUs (Intel Xeon).", "Together these used 37 vCPU-minutes."]}}